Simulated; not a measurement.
{"formula": "CaSi2B2O8", "space_group": "Pnma", "property": "the electronic and static permittivities, Born charges and optical vibrations at Γ", "method": {"name": "the dielectric response, starting from the crystal as relaxed in PBE", "program": "our DFT code", "run_in": "PBE", "as_run": ["Our DFT code calculated the response to a field and the vibrations at Γ by perturbation theory in PBE, for the relaxed crystal."], "by_quantity": ["birefringence: PBE, of the electrons alone, at long wavelengths; in size", "refractive index: PBE, of the electrons alone, at long wavelengths"], "in_general": "Perturbation theory gives the electronic permittivity and, except in most magnets, the Born charges. Where it can't take the ground state's functional, another stands in. Harmonic vibrations give the ions' part. Against measurements, r²SCAN's electronic permittivity was typically 5% off (HSE06's 2%), at worst 31% high or 66% low, and the top frequency 3%. Across 120 crystals, r²SCAN's static permittivity was typically 4% off below 20, and 21% above. Our DFT code gives the electrons' response and force constants. A repeat uses VASP. Our own scripts take slopes where runs give only forces or Berry phases, impose symmetry and sum rules, find the modes, and apply Gonze and Lee's formulas."}, "notes": ["Our DFT code calculated the response to a field and the vibrations at Γ by perturbation theory in PBE, for the relaxed crystal."], "structure": {"cell": {"a": 8.149, "b": 7.802, "c": 8.857}, "sites": [["Ca", "4c", 0.1116, 0.25, 0.076], ["Si", "8d", 0.0549, 0.0552, 0.6918], ["B", "8d", 0.2397, 0.0794, 0.4181], ["O", "4c", 0.3139, 0.25, 0.4274], ["O", "4c", 0.4885, 0.25, 0.8353], ["O", "8d", 0.0997, 0.0779, 0.313], ["O", "8d", 0.1282, 0.0413, 0.8642], ["O", "8d", 0.193, 0.0025, 0.5663]], "relaxed_in": "PBE", "starting_structure": "a measured one from the Crystallography Open Database"}, "values": {"electronic_permittivity": 2.82, "static_permittivity": 7.8, "refractive_index": 1.679, "birefringence": 0.006, "lowest_optical_vibration_at_Γ_in_cm⁻¹": 97, "highest_vibration_at_Γ_without_the_longitudinal_shift_in_cm⁻¹": 1130, "highest_vibration_at_Γ_with_the_longitudinal_shift_in_cm⁻¹": 1169}, "notes_on_the_results": {"notes": ["Electronic permittivity ε∞, with the ions held: 2.81 along a, 2.82 along b and 2.83 along c, with a mean of 2.82. Well below the gap and above the vibrations, the mean gives a refractive index of 1.679, and the birefringence is 0.006.", "Born charges in e, as means over directions, with their range over an element's sites: Ca +2.53, Si +3.23, B +2.53, O −1.77 to −1.71.", "Static permittivity, with the ions free and the cell held: 7.60 along a, 8.29 along b and 7.51 along c, with a mean of 7.80. Of the 4.98 that the ions add to the mean, 0.88 comes from the vibration at 170 cm⁻¹ (kinetic energy 77% Ca and 15% O), 0.61 from that at 184 cm⁻¹ (72% Ca and 22% O) and 0.48 from that at 193 cm⁻¹ (76% Ca and 19% O). The lowest vibration that adds 0.1 or more is at 97 cm⁻¹ (72% O and 16% Si), and adds 0.24. The polar vibrations' mean frequency, weighted by what each adds and taken over inverse squares, is 204 cm⁻¹.", "Optical vibrations at Γ, without the longitudinal shift, run from 97 to 1130 cm⁻¹, and number 153. The lowest one's kinetic energy is 72% O and 16% Si, and the highest one's 50% O and 42% B. With the field that a long polar wave brings, the highest frequency in any direction is 1169 cm⁻¹, and that vibration's kinetic energy is 58% O, 21% Si and 20% B."]}, "run_times": {"this_calculation": ["Our DFT code, PBE DFPT Γ-point phonons, permittivity and Born charges with their ground state (52 atoms, 3×3×3 k-mesh): 26 min on 16 vCPUs (Intel Xeon)."]}}